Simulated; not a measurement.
{"title": "A matched pair for the selective deposition of Ru: Ru(tmm)(CO)₃, with Si(nBu)(OH)₃ as the inhibitor, on Ru(0001) and on SiOCH", "precursor": "Ru(tmm)(CO)₃ [tricarbonyl(trimethylenemethane)ruthenium]", "inhibitor": "Si(nBu)(OH)₃ [butyltrihydroxysilane]", "co-reactant": "H₂ [hydrogen]", "series": ["Selective deposition: Ru(tmm)(CO)₃ [tricarbonyl(trimethylenemethane)ruthenium], after each inhibitor, on two surfaces. The first is bare Ru(0001), and the second is methylated amorphous SiO₂ (a model of SiOCH), with 2.8 Si–CH₃ and 1.4 OH per nm²"], "method": "Plane-wave PAW DFT, on periodic slabs. Learned potentials quenched any glass and proposed the poses and paths, and r²SCAN+rVV10 refined the lowest, so it gives the structures, bond lengths and charges. The other functionals' energies are single points on those structures, with hybrids only where the slab has a gap. A lower pose or path may exist, and only a few sorts of first reaction were searched. On a layer those were up to three sorts at what is left of the surface, and one attack on the inhibitor.", "known_errors": "Such calculations failed our test of whether they predict a measured selectivity. A kinetic rule, which we fixed beforehand, turned their energies into a call of growth on one surface, on the other, or with no selectivity. It was right for 22 of 50 published cases (44%), where always saying “no selectivity” is right for 25. Of the 25 selective cases it got 6 and had 3 backwards, and it called 9 of the other 25 selective. Where all the functionals agreed it was right for 19 of 38. On 24 further cases it got 11, as does that same guess. This tests the slabs, the energies and that rule together, and says nothing of any one energy's accuracy. The simpler comparisons of rates that are given here weren't tested themselves, and neither they nor the methods' agreement should be read as a forecast of whether or where a film grows. Each surface is one small, ideal patch, which is taken to stay as it is. A rate is that of the most reactive site that was found, however scarce, so a face with few such sites can seem as reactive as one with many. Steps, grain boundaries, dirt, later reactions, the precursor's decomposition in the gas and the growth of nuclei are left out, so a ratio of first steps' rates isn't a film's selectivity. This method's transition states missed our check against measurements: r²SCAN+rVV10 put 18 of 19, mostly of small molecules on silicon and metals, lower against the gas than experiments do, and was off by 0.38 eV on average (76% of their mean size, or 3.7 decades in a rate at 250 °C), and rev-vdW-DF2 by 0.30 eV (59%). A second check judged r²SCAN+rVV10's mean errors by pass marks that we fixed beforehand. Its measurements are mostly of small molecules, and its desorptions mostly of weakly bound ones, near 200 K. The 55 free-energy barriers to desorption from metals were 22% off, mostly too high, which passes, but is no better than guessing one value for all (rev-vdW-DF2 was 30% off, mostly too low, and misses). Without Au and Ag r²SCAN+rVV10's error is 32%, which would miss. The 31 on bare oxides and graphite were 18% off, which passes (rev-vdW-DF2 was 29% off, and misses). The 20 prefactors of desorption were 1.5 decades off, mostly too high, which only just passes, but is no better than guessing one value for all. The 16 free-energy barriers to a first reaction on metals were 26% off, mostly too low, which misses (rev-vdW-DF2 was 26% off, mostly too low, and misses). The 14 free-energy barriers to a layer's decomposition on metals were 51% off, mostly too high, which misses, and is no better than guessing one value for all (rev-vdW-DF2 was 50% off, and misses). The worst was four times too high, in a perfect layer that left its fragments no free site, and 3 more layers gave no value. The 10 chances that a precursor reacts at a collision were 4.2 decades off, too high in 8, which misses, and is no better than guessing one value for all (rev-vdW-DF2 was 4.0 decades off, too high in 8, and misses). About half of those references are our estimates from the dose that saturates a face, whereas the calculation is for its best site. The 12 chances that H₂ or CH₄ reacts at a collision with a metal were 1.6 decades off, too high in 12, which passes (rev-vdW-DF2 was 1.0 decades off, too high in 10, and passes). The 43 full layers' densities were 27% off, which misses. On metals the outcome was right for 42 of 43 molecules that react on heating, and 18 of 27 that leave whole, which misses. Another 5 of its slowest cases hadn't ended. No rate was checked for a precursor of Mo, Ru or Hf, on a native oxide, or for any precursor on a layer. The SiOCH slab may not be in its lowest form. ", "definitions": "Energies are electronic ones, in eV, with no zero-point term. A binding energy, a top and a reaction energy count from the surface and the molecule apart, and are negative where they lie lower. A reaction's top is its highest saddle, or what stands in for one, and its products may lie higher still. Its barrier is that top above the whole molecule's bound state, as it's given. No barrier was searched between that state and the gas or a path's start, so the desorption barrier is taken as the binding's size. A reaction's values are those of the site where its path was followed, and its product may lie lower at another. A table of the fastest reaction's rates takes each method's own fastest at each temperature. But on a layer each reaction's way in from the gas was followed too, and gives the top where it's the harder step. A layer's loss counts from the intact layer, with any co-reactant apart. It's that of one of the better-held molecules, so a weaker one may go sooner, and the last ones later. A method that has no value for it is given r²SCAN+rVV10's in the fates. Those and the uptakes are a freshly dosed layer's, before any co-reactant. A star marks what is bound to the surface, and ·H a molecule or ligand that has taken up a hydrogen.", "rates": {"about": "Rates are by transition-state theory, from each named method's energies on r²SCAN+rVV10's structures, with a value for each temperature. The spread is the range of the methods' logarithms. rev-vdW-DF2 and optB88-vdW are close kin, so their agreement shows little. Gases are ideal, with their translation, rigid rotation, symmetry number and spin. Calculated vibrations are r²SCAN+rVV10's harmonic ones, of the whole molecule and of the surface's light atoms that it engages. A small imaginary one counts as real, and any under 50 cm⁻¹ is raised to that. Estimated vibrations come from a rule of ours, which turns a gas's rigid motions into soft vibrations and is fitted to calculated ones, so their prefactors are only typical ones. On 919 calculated states, most of them outside that fit, it misses the free energy's thermal part by 12% on average (about 13-fold in a rate at 280 °C), and by far more with bulky ligands, so it's shifted to match a like calculated state where there is one. For a bulky precursor that is bonded or reacting on an insulator's layer, that shift instead comes from fits of ours to how tightly its structure is held, made on about 4,000 calculated states. With each face left out in turn, they miss those states' thermal part by 5% on average (about threefold in a rate at 250 °C). They're less sure in the most crowded states, and at a top that is no saddle. On a conductor's layer the same fits are used, and are less sure, since they were made on insulators. They're corrected there by half of their mean miss on the clean face, for that precursor or else for others. Every site is taken to cover 0.2 nm², to match the calculated one, to ignore its neighbours and to trap each molecule that strikes it while it's empty. Desorption follows from that by detailed balance. “At once” marks a constant over kT/h, about 10¹³ s⁻¹, where this theory fails and no spread is given. A reaction's rate is how fast an unreacted site is converted for good, if that were its only reaction. A product can fall back until its by-product leaves, or until a further step uses it up, which is assumed to take a second. Only the time that a site spends unreacted is counted, so a rate can exceed that step's. A layer's group that leaves as a molecule counts as lost only once it's in the gas. An H atom that splits off an arriving molecule on a metal is assumed not to return. The rate includes the wait for a molecule, so it can't exceed the collisions, and methods that all reach that limit may still differ on the barrier. Tunnelling, other conformers and a weakly bound molecule's free gliding are left out, so the spread isn't the whole error. These are single steps on an ideal face, and not rates of growth.", "celsius": [150, 250, 350], "pressures_Pa": {"precursor": 10, "inhibitor": 100, "co-reactant": 100}}, "surfaces": {"Ru(0001)": {"is": "bare Ru(0001)", "work_function_eV": {"r²SCAN+rVV10": 5.15}}, "SiOCH": {"is": "methylated amorphous SiO₂ (a model of SiOCH), with 2.8 Si–CH₃ and 1.4 OH per nm²", "note": "This is one patch of 1.5 nm² of one glass, whose sites differ from each other and from other patches'. It has strained small rings, and hollows about 5 Å deep. Its methyls are all on top, where a real low-k film also has them inside, and often pores.", "slab's_band_edges_from_the_vacuum_eV": {"r²SCAN+rVV10": {"highest_filled": -7.73, "lowest_empty": -1.43}, "HSE06-D3(BJ)": {"highest_filled": -8.57, "lowest_empty": -1.24}}}}, "precursor_on_the_clean_surfaces": {"Ru(0001)": {"doubts": ["Some of these results are doubtful; see the notes after them."], "whole_molecule": {"held_by": "10 bonds between its C and the face's Ru, 3 bonds between its Ru and the face's Ru and 1 bond between its O and the face's Ru", "shortest_distances_Å": {"its C to the face's Ru": 2.0, "its Ru to the face's Ru": 2.66, "its O to the face's Ru": 2.19}, "its_most_stretched_bond": "Ru–C, by 61%", "bader_charge_of_the_bound_molecule_e": -1.39, "binding_energy_eV": {"r²SCAN+rVV10": -4.17, "rev-vdW-DF2": -3.54, "optB88-vdW": -3.2, "spread": "0.97 eV (23%)"}, "vibrations": "calculated", "desorption": {"log10_prefactor_per_second_at_250_C": 18.9, "log10_rate_constant_per_second": {"r²SCAN+rVV10": [-32.3, -22.5, -15.8], "rev-vdW-DF2": [-24.7, -16.3, -10.7], "optB88-vdW": [-20.7, -13.1, -8.0], "spread": [11.6, 9.4, 7.8]}}}, "fastest_reaction_by_r²SCAN+rVV10_at_250_C": {"equation": "Ru(tmm)(CO)₃ → C₇H₅O₃Ru* + H*, by C–H scission", "doubts": ["Its top is the highest structure on the lowest way through all that DFT's search calculated, and may be no true saddle.", "Some of these results are doubtful; see the notes after them."], "sort": "scission of one of its C–H bonds", "lengths_at_its_top_Å": {"C–H, parting": 1.57}, "bader_charge_of_the_gas's_atoms_at_its_end_e": -1.74, "reaction_energy_eV": {"r²SCAN+rVV10": -4.55, "rev-vdW-DF2": -3.88, "optB88-vdW": -3.49, "spread": "1.06 eV (23%)"}, "vibrations": "calculated", "log10_prefactor_per_second_at_250_C": 13.1, "notes_on_the_results": {"doubts": ["An approximate top stands in for its transition state, so its rate is rough."]}}, "other_reactions": [{"equation": "Ru(tmm)(CO)₃ → Ru(tmm)(CO)₂* + CO*", "doubts": ["Some of these results are doubtful; see the notes after them."], "r²SCAN+rVV10": {"reaction_energy_eV": -4.26}, "notes_on_the_results": {"doubts": ["At 250 °C its product mostly falls back.", "Its top has no imaginary vibration among the atoms that were moved, so it's very flat, or needs more of the face to move.", "Its reaction energy is that of a lower form of the product, to which no way was calculated."]}}], "notes_on_the_results": {"doubts": ["The bound molecule has a bond far longer than in the gas (Ru–C, by 61%), so it's only loosely called whole. Its binding, and the barriers that count from it, are those of a molecule that has already opened or partly come apart."]}}, "SiOCH": {"cell": "1.45 nm², 109 atoms before the gas, 1×1 k-points and 540 eV", "whole_molecule": {"held_by": "1 hydrogen bond between its O and the face's H", "shortest_distances_Å": {"its O to the face's H": 2.1}, "bader_charge_of_the_bound_molecule_e": 0.0, "binding_energy_eV": {"r²SCAN+rVV10": -0.62, "rev-vdW-DF2": -0.55, "optB88-vdW": -0.78, "HSE06-D3(BJ)": -0.7, "ωB97M-V": -0.64, "spread": "0.23 eV (37%)"}, "vibrations": "calculated", "desorption": {"log10_prefactor_per_second_at_250_C": 17.4, "log10_rate_constant_per_second": {"r²SCAN+rVV10": [11.4, 12.6, "at once"], "rev-vdW-DF2": [12.3, "at once", "at once"], "optB88-vdW": [9.5, 11.0, 12.0], "HSE06-D3(BJ)": [10.5, 11.8, 12.7], "ωB97M-V": [11.2, 12.4, "at once"], "spread": [2.8, null, null]}}}, "fastest_reaction_by_r²SCAN+rVV10_at_250_C": {"equation": "O–H* + Ru(tmm)(CO)₃ → O–Ru(CO)₃(tmm·H)*", "doubts": ["Some of these results are doubtful; see the notes after them."], "sort": "addition of the face's O–H to its tmm ligand and its Ru", "lengths_at_its_top_Å": {"O–H, parting": 0.99, "H–C, forming": 1.87, "Ru–O, forming": 2.7}, "bader_charge_of_the_gas's_atoms_at_its_end_e": 0.73, "reaction_energy_eV": {"r²SCAN+rVV10": -0.94, "rev-vdW-DF2": -0.77, "optB88-vdW": -1.09, "HSE06-D3(BJ)": -0.95, "ωB97M-V": -1.05, "spread": "0.32 eV (34%)"}, "vibrations": "calculated", "log10_prefactor_per_second_at_250_C": 13.0, "notes_on_the_results": {"doubts": ["By r²SCAN+rVV10 at 250 °C its product mostly falls back, so its rate rests on the assumed further step, and would be higher if that is quicker.", "Its saddle is very loose, or another motion's.", "Its reaction energy is that of a lower form of the product, to which no way was calculated."]}}, "other_reactions": [{"equation": "Ru(tmm)(CO)₃ → Ru(tmm)(CO)₂* + CO", "r²SCAN+rVV10": {"reaction_energy_with_the_by_product_in_the_gas_eV": 1.17}}]}}, "inhibitor_on_the_clean_surfaces": {"Ru(0001)": {"whole_molecule": {"held_by": "2 bonds between its O and the face's Ru", "shortest_distances_Å": {"its O to the face's Ru": 2.26}, "bader_charge_of_the_bound_molecule_e": -0.01, "binding_energy_eV": {"r²SCAN+rVV10": -1.7, "rev-vdW-DF2": -1.33, "optB88-vdW": -1.43, "spread": "0.37 eV (22%)"}, "vibrations": "calculated", "desorption": {"log10_prefactor_per_second_at_250_C": 19.1, "log10_rate_constant_per_second": {"r²SCAN+rVV10": [-0.4, 3.4, 5.9], "rev-vdW-DF2": [4.0, 6.9, 8.8], "optB88-vdW": [2.8, 5.9, 8.0], "spread": [4.4, 3.5, 2.9]}}}, "fastest_reaction_by_r²SCAN+rVV10_at_250_C": {"equation": "Si(nBu)(OH)₃ → C₄H₁₁O₃Si* + H*, by O–H scission", "doubts": ["Some of these results are doubtful; see the notes after them."], "sort": "scission of its O–H bond", "lengths_at_its_top_Å": {"O–H, parting": 1.32}, "bader_charge_of_the_gas's_atoms_at_its_end_e": -0.88, "reaction_energy_eV": {"r²SCAN+rVV10": -2.53, "rev-vdW-DF2": -2.09, "optB88-vdW": -2.16, "spread": "0.44 eV (17%)"}, "vibrations": "calculated and estimated", "log10_prefactor_per_second_at_250_C": 12.8, "notes_on_the_results": {"doubts": ["Its reaction energy is that of a lower form of the product, to which no way was calculated."]}}, "other_reactions": [{"equation": "Si(nBu)(OH)₃ → Si(nBu)(OH)₂* + OH*", "r²SCAN+rVV10": {"reaction_energy_eV": -1.98}, "notes_on_the_results": {"doubts": ["At 250 °C its product mostly falls back."]}}, {"equation": "Si(nBu)(OH)₃ → C₄H₁₁O₃Si* + H*, by C–H scission", "doubts": ["Some of these results are doubtful; see the notes after them."], "r²SCAN+rVV10": {"reaction_energy_eV": -2.15}, "notes_on_the_results": {"doubts": ["On its path the molecule comes near its periodic image, so the values include that contact.", "Its reaction energy is that of a lower form of the product, to which no way was calculated."]}}]}, "SiOCH": {"cell": "1.45 nm², 109 atoms before the gas, 1×1 k-points and 540 eV", "whole_molecule": {"held_by": "1 hydrogen bond between its O and the face's H and 2 hydrogen bonds between its H and the face's O", "shortest_distances_Å": {"its O to the face's H": 1.71, "its H to the face's O": 1.95}, "bader_charge_of_the_bound_molecule_e": 0.01, "binding_energy_eV": {"r²SCAN+rVV10": -1.12, "rev-vdW-DF2": -1.06, "optB88-vdW": -1.37, "HSE06-D3(BJ)": -1.23, "ωB97M-V": -1.17, "spread": "0.31 eV (28%)"}, "vibrations": "calculated", "desorption": {"log10_prefactor_per_second_at_250_C": 19.8, "log10_rate_constant_per_second": {"r²SCAN+rVV10": [7.8, 10.1, 11.6], "rev-vdW-DF2": [8.5, 10.7, 12.1], "optB88-vdW": [4.8, 7.7, 9.6], "HSE06-D3(BJ)": [6.4, 9.0, 10.7], "ωB97M-V": [7.1, 9.6, 11.2], "spread": [3.7, 3.0, 2.5]}}}, "fastest_reaction_by_r²SCAN+rVV10_at_250_C": {"equation": "Si(nBu)(OH)₃ → C₄H₁₁O₃Si* + H*, by O–H scission, opening one of the face's Si–O bonds", "doubts": ["Some of these results are doubtful; see the notes after them."], "sort": "scission of its O–H bond", "lengths_at_its_top_Å": {"O–H, parting": 1.16, "O–Si, parting": 1.87, "H–O, forming": 1.25, "O–Si, forming": 1.75}, "bader_charge_of_the_gas's_atoms_at_its_end_e": -0.16, "reaction_energy_eV": {"r²SCAN+rVV10": -1.52, "rev-vdW-DF2": -1.19, "optB88-vdW": -1.55, "HSE06-D3(BJ)": -1.59, "ωB97M-V": -1.56, "spread": "0.40 eV (26%)"}, "vibrations": "calculated", "log10_prefactor_per_second_at_250_C": 12.5, "notes_on_the_results": {"doubts": ["By r²SCAN+rVV10 at 250 °C its product mostly falls back, so its rate rests on the assumed further step, and would be higher if that is quicker."]}}, "other_reactions": [{"equation": "O–H* + Si(nBu)(OH)₃ → O–Si(nBu)(OH)₂* + H₂O", "r²SCAN+rVV10": {"reaction_energy_with_the_by_product_in_the_gas_eV": -0.48, "the_same_with_the_product_settled_to_a_lower_form_which_the_rates_do_not_use_eV": -0.63}}, {"equation": "OH* + Si(nBu)(OH)₃ → C₄H₁₁O₃Si* + H₂O", "r²SCAN+rVV10": {"reaction_energy_with_the_by_product_in_the_gas_eV": -0.64}}]}}, "inhibitor_layers": {"Ru(0001)": {"form": "a layer of SiC₄H₁₁O₃ from Si(nBu)(OH)₃, held by O–Ru bonds (Si(nBu)(OH)₃ → SiC₄H₁₁O₃* + ½ H₂)", "molecules_in_the_cell": 8, "molecules_per_nm2": 5.1, "height_Å": 8.7, "bonds_to_the_face": {"O–Ru": {"for_each_molecule": 2.6, "mean_Å": 2.19}}, "share_of_the_face_hidden_from_above": 1.0, "widest_opening_from_above_Å": 0.2, "widest_opening_with_one_missing_Å": 1.7, "energy_of_adding_the_first_eV": {"r²SCAN+rVV10": -1.85, "rev-vdW-DF2": -1.52, "optB88-vdW": -1.66, "spread": "0.33 eV (18%)"}, "loss_by_heat": {"equation": "2 SiC₄H₁₁O₃* → SiC₄H₁₂O₃* + C₄H₉ + SiHO₃*", "doubts": ["Some of these results are doubtful; see the notes after them."], "vibrations": "calculated and estimated", "log10_rate_of_crossing_its_top_per_molecule_per_second": {"r²SCAN+rVV10": [-17.4, -11.4, -7.4], "rev-vdW-DF2": [-16.5, -10.7, -6.8], "optB88-vdW": [-17.3, -11.3, -7.3], "spread": [0.9, 0.7, 0.6]}, "notes_on_the_results": {"doubts": ["By r²SCAN+rVV10 at 250 °C its product mostly falls back, so its rate of crossing is an upper limit on its decomposing by this path.", "In 2 SiC₄H₁₁O₃* → SiC₄H₁₂O₃* + C₄H₉ + SiHO₃* nothing was followed to the gas. Its products lie where the path ended, which may be far above their lowest places. So the molecule may decompose nearly as fast as it crosses that top."]}}}, "SiOCH": {"form": "a layer of SiC₄H₁₁O₃ and H from Si(nBu)(OH)₃, held by O–Si bonds, in which each molecule has opened one of the face's own bonds (Si(nBu)(OH)₃ → SiC₄H₁₁O₃* + H*)", "molecules_in_the_cell": 4, "molecules_per_nm2": 2.8, "height_Å": 4.9, "bonds_to_the_face": {"O–Si": {"for_each_molecule": 1.0, "mean_Å": 1.61}}, "hydrogen_bonds": {"its O–H to the face's O": {"for_each_molecule": 0.8, "mean_Å": 1.91}, "the face's O–H to its O": {"for_each_molecule": 0.2, "mean_Å": 1.91}}, "share_of_the_face_hidden_from_above": 0.91, "widest_opening_from_above_Å": 1.7, "widest_opening_with_one_missing_Å": 3.7, "face's_protons_left_in_the_cell": {"O–H": 6}, "energy_of_adding_the_first_eV": {"r²SCAN+rVV10": -1.63, "rev-vdW-DF2": -1.54, "optB88-vdW": -1.84, "HSE06-D3(BJ)": -1.67, "ωB97M-V": -1.65, "spread": "0.30 eV (18%)"}, "loss_by_heat": {"equation": "C₄H₁₁O₃Si* + H* → C₄H₁₀ + H₂O₃Si*", "reaction_energy_with_the_by_product_in_the_gas_eV": {"r²SCAN+rVV10": -0.46, "rev-vdW-DF2": -0.41, "optB88-vdW": -0.18, "HSE06-D3(BJ)": -0.39, "ωB97M-V": -0.35, "spread": "0.28 eV (61%)"}, "vibrations": "calculated", "log10_rate_per_molecule_per_second": {"r²SCAN+rVV10": [-15.8, -10.3, -6.6], "rev-vdW-DF2": [-16.0, -10.5, -6.8], "optB88-vdW": [-16.8, -11.1, -7.3], "HSE06-D3(BJ)": [-17.7, -11.9, -7.9], "ωB97M-V": [-17.4, -11.6, -7.7], "spread": [1.9, 1.6, 1.3]}}, "loss_by_H₂": {"equation": "C₄H₁₁O₃Si* + H₂ → Si(nBu)(OH)₃ + H*", "reaction_energy_with_the_by_product_in_the_gas_eV": {"r²SCAN+rVV10": 2.42, "rev-vdW-DF2": 2.27, "optB88-vdW": 2.54, "HSE06-D3(BJ)": 2.33, "ωB97M-V": 2.4, "spread": "0.27 eV (11%)"}, "vibrations": "calculated", "log10_rate_per_molecule_per_second": {"r²SCAN+rVV10": [-26.8, -21.0, -17.0], "rev-vdW-DF2": [-26.7, -20.9, -17.0], "optB88-vdW": [-27.0, -21.2, -17.2], "HSE06-D3(BJ)": [-26.8, -20.9, -17.0], "ωB97M-V": [-27.8, -21.8, -17.7], "spread": [1.1, 0.9, 0.7]}}}}, "precursor_on_a_full_layer": {"Ru(0001)": {"cell": "1.57 nm², with 252 atoms in the slab and its layer, 2×2 k-points and a cutoff of 540 eV", "whole_molecule": {"held_by": "no bond or hydrogen bond, going by distances", "shortest_distances_Å": {"its O to an inhibitor's H": 2.65}, "height_of_its_Ru_above_the_undisturbed_layer's_highest_heavy_atom_Å": 2.0, "bader_charge_of_the_bound_molecule_e": -0.01, "binding_energy_eV": {"r²SCAN+rVV10": -0.42, "rev-vdW-DF2": -0.33, "optB88-vdW": -0.54, "spread": "0.21 eV (50%)"}, "vibrations": "estimated", "desorption": {"log10_rate_constant_per_second": {"r²SCAN+rVV10": ["at once", "at once", "at once"], "rev-vdW-DF2": ["at once", "at once", "at once"], "optB88-vdW": [12.4, "at once", "at once"]}}}}, "SiOCH": {"note": "These take the layer as given, though r²SCAN+rVV10 doesn't show it to stay at 250 or 350 °C.", "cell": "1.45 nm², with 189 atoms in the slab and its layer, 1×1 k-points and a cutoff of 540 eV", "whole_molecule": {"held_by": "no bond or hydrogen bond, going by distances", "shortest_distances_Å": {"its O to an inhibitor's H": 2.6}, "height_of_its_Ru_above_the_undisturbed_layer's_highest_heavy_atom_Å": 0.4, "bader_charge_of_the_bound_molecule_e": -0.01, "binding_energy_eV": {"r²SCAN+rVV10": -0.62, "rev-vdW-DF2": -0.55, "optB88-vdW": -0.82, "HSE06-D3(BJ)": -0.59, "ωB97M-V": -0.68, "spread": "0.27 eV (44%)"}, "vibrations": "estimated", "desorption": {"log10_prefactor_per_second_at_250_C": 17.6, "log10_rate_constant_per_second": {"r²SCAN+rVV10": [11.5, 12.7, "at once"], "rev-vdW-DF2": [12.4, "at once", "at once"], "optB88-vdW": [9.1, 10.8, 11.8], "HSE06-D3(BJ)": [11.9, 13.0, "at once"], "ωB97M-V": [10.8, 12.1, 13.0], "spread": [3.3, null, null]}}}, "fastest_reaction_by_r²SCAN+rVV10_at_250_C": {"equation": "[C₄H₁₁O₃Si]* + Ru(tmm)(CO)₃ → [C₄H₁₁O₃Si]Ru(tmm)(CO)₂* + CO, where the inhibitor's group is in square brackets", "doubts": ["Some of these results are doubtful; see the notes after them."], "sort": "an attack at a lone pair of the inhibitor's O", "lengths_at_its_top_Å": {"Ru–C, parting": 2.73, "Ru–O, forming": 2.74}, "reaction_energy_with_the_by_product_in_the_gas_eV": {"r²SCAN+rVV10": 0.98, "rev-vdW-DF2": 1.03, "optB88-vdW": 0.76, "HSE06-D3(BJ)": 0.97, "ωB97M-V": 0.67, "spread": "0.36 eV (37%)"}, "desorption_barrier_of_the_by_product_eV": {"r²SCAN+rVV10": 0.14, "rev-vdW-DF2": 0.14, "optB88-vdW": 0.2, "HSE06-D3(BJ)": 0.16, "ωB97M-V": 0.14, "spread": "0.06 eV (43%)"}, "vibrations": "estimated", "log10_prefactor_per_second_at_250_C": 13.3, "notes_on_the_results": {"doubts": ["Its saddle wasn't followed down to the reactants and the products."]}}, "other_reactions": [{"equation": "Ru(tmm)(CO)₃ → Ru(tmm)(CO)₂* + CO", "doubts": ["Its by-product was started where a simple model of dispersion holds it well, so it may bind more strongly elsewhere on the surface.", "Some of these results are doubtful; see the notes after them."], "r²SCAN+rVV10": {"reaction_energy_with_the_by_product_in_the_gas_eV": 1.33}, "notes_on_the_results": {"doubts": ["Its saddle wasn't followed down to the reactants and the products.", "The search drew one of the face's own C atoms 3.2 Å up, and the energies include that. No barrier to that was calculated.", "The search drew one of the face's own C atoms 3.1 Å up in the products, and the energies include that. No barrier to that was calculated."]}}]}}, "precursor_on_a_layer_with_one_molecule_missing": {"Ru(0001)": {"cell": "1.57 nm², with 233 atoms in the slab and its layer, 2×2 k-points and a cutoff of 540 eV", "whole_molecule": {"held_by": "no bond or hydrogen bond, going by distances", "shortest_distances_Å": {"its O to an inhibitor's H": 2.33}, "height_of_its_Ru_above_the_undisturbed_layer's_highest_heavy_atom_Å": 1.7, "bader_charge_of_the_bound_molecule_e": -0.01, "binding_energy_eV": {"r²SCAN+rVV10": -0.56, "rev-vdW-DF2": -0.46, "optB88-vdW": -0.7, "spread": "0.24 eV (43%)"}, "vibrations": "estimated", "desorption": {"log10_rate_constant_per_second": {"r²SCAN+rVV10": [12.3, "at once", "at once"], "rev-vdW-DF2": ["at once", "at once", "at once"], "optB88-vdW": [10.5, 11.9, 12.8]}}}, "fastest_reaction_by_r²SCAN+rVV10_at_250_C": {"equation": "Ru(tmm)(CO)₃ → C₇H₅O₃Ru* + H*, by C–H scission", "doubts": ["Some of these results are doubtful; see the notes after them."], "sort": "scission of one of its C–H bonds", "lengths_at_its_top_Å": {"C–H, parting": 1.49}, "reaction_energy_eV": {"r²SCAN+rVV10": 0.04, "rev-vdW-DF2": 0.59, "optB88-vdW": 0.43, "spread": "0.55 eV"}, "vibrations": "estimated", "log10_prefactor_per_second_at_250_C": 10.5, "notes_on_the_results": {"doubts": ["By r²SCAN+rVV10 at 250 °C its H could return within a second, so its rate holds only if that H is carried off.", "Its saddle wasn't followed down to the reactants and the products.", "The search met a form of the layer that lies 0.64 eV below the one that it was given, and its energies count from that."]}}, "other_reactions": [{"equation": "Ru(tmm)(CO)₃ → Ru(tmm)(CO)₂* + CO*", "doubts": ["Some of these results are doubtful; see the notes after them."], "r²SCAN+rVV10": {"reaction_energy_eV": -0.1}, "notes_on_the_results": {"doubts": ["At 250 °C its product mostly falls back.", "Its saddle wasn't followed down to the reactants and the products.", "The search met a form of the layer that lies 0.64 eV below the one that it was given, and its energies count from that.", "Other bonds changed too, or an inhibitor was pushed up, and the energies include that."]}}, {"equation": "[C₄H₁₀O₃Si]* + Ru(tmm)(CO)₃ → [C₄H₁₀O₃Si]Ru(tmm)(CO)₂* + CO, where the inhibitor's group is in square brackets", "r²SCAN+rVV10": {"reaction_energy_with_the_by_product_in_the_gas_eV": 1.42}, "notes_on_the_results": {"doubts": ["The search met a form of the layer that lies 0.64 eV below the one that it was given, and its energies count from that."]}}], "notes_on_the_results": {"doubts": ["The search met a form of the layer that lies 0.64 eV below the one that it was given, and its energies count from that."]}}, "SiOCH": {"note": "These take the layer as given, though r²SCAN+rVV10 doesn't show it to stay at 250 or 350 °C.", "cell": "1.45 nm², with 169 atoms in the slab and its layer, 1×1 k-points and a cutoff of 540 eV", "whole_molecule": {"held_by": "hydrogen bonding of its O to an inhibitor's H", "shortest_distances_Å": {"its O to an inhibitor's H": 2.15}, "height_of_its_Ru_above_the_undisturbed_layer's_highest_heavy_atom_Å": -0.7, "bader_charge_of_the_bound_molecule_e": 0.0, "binding_energy_eV": {"r²SCAN+rVV10": -0.82, "rev-vdW-DF2": -0.67, "optB88-vdW": -1.0, "HSE06-D3(BJ)": -0.81, "ωB97M-V": -0.85, "spread": "0.33 eV (40%)"}, "vibrations": "estimated", "desorption": {"log10_prefactor_per_second_at_250_C": 17.6, "log10_rate_constant_per_second": {"r²SCAN+rVV10": [9.2, 10.8, 11.9], "rev-vdW-DF2": [10.9, 12.2, 13.0], "optB88-vdW": [7.0, 9.0, 10.4], "HSE06-D3(BJ)": [9.2, 10.8, 11.9], "ωB97M-V": [8.7, 10.4, 11.5], "spread": [3.9, 3.2, 2.6]}}}, "fastest_reaction_by_r²SCAN+rVV10_at_250_C": {"equation": "O–H* + Ru(tmm)(CO)₃ → O–Ru(CO)₃(tmm·H)*", "doubts": ["Some of these results are doubtful; see the notes after them."], "sort": "addition of the face's O–H to its tmm ligand and its Ru", "lengths_at_its_top_Å": {"O–H, parting": 0.98, "H–C, forming": 1.91, "Ru–O, forming": 2.76}, "reaction_energy_eV": {"r²SCAN+rVV10": -0.27, "rev-vdW-DF2": -0.15, "optB88-vdW": -0.44, "HSE06-D3(BJ)": -0.16, "ωB97M-V": -0.36, "spread": "0.29 eV (107%)"}, "vibrations": "estimated", "log10_prefactor_per_second_at_250_C": 12.3, "notes_on_the_results": {"doubts": ["By r²SCAN+rVV10 at 250 °C its product mostly falls back, so its rate rests on the assumed further step, and would be higher if that is quicker.", "Its saddle wasn't followed down to the reactants and the products.", "The search drew one of the face's own C atoms 2.6 Å up, and the energies include that. No barrier to that was calculated.", "The search drew one of the face's own C atoms 3.6 Å up in the products, and the energies include that. No barrier to that was calculated."]}}, "other_reactions": [{"equation": "[C₄H₁₁O₃Si]* + Ru(tmm)(CO)₃ → [C₄H₁₁O₃Si]Ru(tmm)(CO)₂* + CO, where the inhibitor's group is in square brackets", "doubts": ["Some of these results are doubtful; see the notes after them."], "r²SCAN+rVV10": {"reaction_energy_with_the_by_product_in_the_gas_eV": 0.89}, "notes_on_the_results": {"doubts": ["Its saddle wasn't followed down to the reactants and the products."]}}]}}, "comparison": {"about": "These are calculated steps on ideal slabs, and no forecast of whether or where a film grows, even where the methods agree. A rule that we built on such steps called 22 of 50 published cases of selective deposition rightly (44%), where always saying “no selectivity” gets 25. What follows comes from the same states as the rates above. The precursor's uptake is how often an empty site gains it for at least a second. Where the bound molecule stays that long, every collision is assumed to count, less any that a calculated saddle before that state turns back. Otherwise it's the collisions times the chance of its likeliest reaction that leaves its central atom there. It has a range where a product can fall back or carry that atom off, or where the whole molecule, if it ignored its neighbours, would fill most sites but leaves within a second, as the further step that uses that state up takes a second or no time. Where r²SCAN+rVV10 has a by-product leave within that second, its calculated exit is the further step, and gives no range. By our own criterion the inhibitor stays where a lone molecule takes the layer's form within 100 s at 100 Pa, and then can't return to the gas within a second. A form that loses an H to a metal, or an acidic one to a bare metallic nitride's N or a metal's adsorbed O (whose hop to the metal is assumed), stays instead unless it's over 0.2 eV uphill in free energy, with that H adsorbed or gone as H₂ at 0.1 Pa, and always where we lack the H's energy. The layer is then taken to be complete, unless heat removes one of its molecules, or takes one over the top of a scission on a metal (other than a β hydrogen's), within a second, which may only thin it, and the precursor then has no rate. Nor has it where a form that wouldn't last crosses such a top, or loses one of two fragments other than H, sooner than it returns to the gas. Otherwise, where no form stays the surface is taken to be clean, though a few molecules may still break there, and where only another form does, whose layer wasn't calculated, the precursor has no rate. A layer is full by our own cut-off on what a further molecule gains, and a missing molecule's site is as it was before the inhibitor came. Further bonds, cross-links and reactions of a molecule's leftover ligands are left out, and only a few sorts of loss were searched. A form that has given off a by-product is assumed not to return, though on a hydroxylated oxide it might, by taking a neighbouring OH's proton.", "the_inhibitor's_fate": {"Ru(0001)": {"r²SCAN+rVV10": ["stays", "stays", "stays"], "rev-vdW-DF2": ["stays", "stays", "stays but may not fill its layer"], "optB88-vdW": ["stays", "stays", "stays"]}, "SiOCH": {"r²SCAN+rVV10": ["stays", "doesn't stay", "doesn't stay"], "rev-vdW-DF2": ["has no known fate (its layer's energies and a lone molecule's disagree)", "has no known fate (its layer's energies and a lone molecule's disagree)", "doesn't stay"], "optB88-vdW": ["stays", "has no known fate (its layer's energies and a lone molecule's disagree)", "doesn't stay"], "HSE06-D3(BJ)": ["stays", "doesn't stay", "doesn't stay"], "ωB97M-V": ["stays", "has no known fate (its layer's energies and a lone molecule's disagree)", "doesn't stay"]}}, "log10_of_the_precursor's_uptake_on_Ru(0001)_over_that_on_SiOCH": {"without the inhibitor": {"r²SCAN+rVV10": [11.0, 10.3, "8.9 to 11.4"], "rev-vdW-DF2": [11.2, "9.9 to 11.8", "9.0 to 12.7"], "optB88-vdW": [8.2, "7.5 to 8.8", "7.0 to 10.2"], "spread": [3.0, 3.0, 2.5]}}, "at_250_C": {"the inhibitor": "By r²SCAN+rVV10, on Ru(0001) the inhibitor stays, and on SiOCH it doesn't stay. On Ru(0001) each of its molecules keeps a reactive group on its Si, whose further reactions are left out. On Ru(0001) no rate is given for the layer's loss by H₂. By rev-vdW-DF2, optB88-vdW and ωB97M-V, on SiOCH it has no known fate (its layer's energies and a lone molecule's disagree). The film's own surface is like Ru(0001), so in this model further doses of the inhibitor would fare on the film as they do there.", "without the inhibitor": "By r²SCAN+rVV10, on Ru(0001) the precursor binds by 4.2 eV and stays, and is assumed to be taken up at every collision, which is an upper limit, as any barrier on its way in is left out. On Ru(0001) its bound state already has a bond far longer than in the gas, and so is partly reacted. On SiOCH the precursor is taken up by reacting (O–H* + Ru(tmm)(CO)₃ → O–Ru(CO)₃(tmm·H)*), at about 10^-6 s⁻¹. On SiOCH that reaction may have an easier way than the one that is given, so the rate may be too low. Its calculated uptake is at least tenfold faster on Ru(0001) by all 3 methods."}}, "run_times": {"about": "Measured hours of all the calculations that this pair draws on, most of which other records share. A card is a GPU.", "programs": ["dft", "dft", "PET-MAD-S 1.6.0", "dft-python", "simple-dftd3 1.7"], "r²SCAN+rVV10": {"core_hours": 3365.93}, "rev-vdW-DF2": {"core_hours": 432.57}, "optB88-vdW": {"core_hours": 431.14}, "HSE06-D3(BJ)": {"core_hours": 59.92, "card_hours": 0.12}, "ωB97M-V": {"core_hours": 264.4, "card_hours": 0.23}, "searches, and other runs": {"core_hours": 1733.77, "card_hours": 0.34}}}